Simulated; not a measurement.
{"formula": "BaLa4Cu5O12", "space_group": "P4/m", "property": "dielectric response", "method": {"name": "r²SCAN finite displacements for the vibrations and the Born charges, by forces and Berry phases, and HSE06 perturbation theory for the electronic permittivity, at 0 K, in its magnetic order", "program": "dft", "known_error": "In our tests of this method on magnetic insulators in which HSE06 gave a value, most of them with a U, the electronic permittivity was typically 5% from the measured one (12 crystals, whose mean errors reached 10%), and the static one typically 7% (15, many measured at room temperature, whose mean errors reached 21%)."}, "notes": ["Perturbation theory here doesn't take r²SCAN with spin, so the electronic permittivity is HSE06's, on the same structure.", "The indices and the reflectance, at normal incidence, hold well below the gap and above the vibrations, and the polarisability is by Clausius and Mossotti's relation. A single permittivity is a mean over directions, and the single index and the reflectance follow from the mean electronic permittivity. The principal indices are listed lowest first, and the birefringence is their spread.", "Tensors have x along a and y in the plane of a and b, and a Born tensor is that of the atom at its site's listed position, with a row for each direction of the field. An element's sites are numbered in the structure's order.", "The listed frequencies are harmonic, at Γ and transverse, with each degenerate set given once. Stability away from Γ wasn't calculated.", "The remaining notes are on the crystal's structure and ground state.", "r²SCAN binds monovalent Cu in oxides too weakly against divalent Cu and the metal, by about 0.1 eV for each Cu atom in our test against measurement. So it makes Cu₂O unstable against CuO and Cu, though the real one is stable.", "r²SCAN can choose the wrong magnetic order, or give one to a crystal that really has none."], "caution": "Some of these results are doubtful; see the notes after them.", "structure": {"cell": {"a": 8.661, "c": 3.846}, "sites": [["Ba", "1a", 0, 0, 0], ["La", "4j", 0.2022, 0.3733, 0], ["Cu", "1d", 0.5, 0.5, 0.5], ["Cu", "4k", 0.0945, 0.6688, 0.5], ["O", "4j", 0.0901, 0.6533, 0], ["O", "4k", 0.1046, 0.2334, 0.5], ["O", "4k", 0.2881, 0.5558, 0.5]], "relaxed_in": "r²SCAN", "starting_structure": "a calculated one from the Materials Project"}, "values": {"static_permittivity": 22.2, "electronic_permittivity": 5.13, "ionic_permittivity": 17.1, "refractive_index": 2.27, "principal_refractive_indices": [2.237, 2.237, 2.322], "birefringence": 0.084, "reflectance_below_the_gap": 0.15, "electronic_polarisability_Å3_per_formula_unit": 39.9, "static_permittivity_tensor": [[22.2, 0, 0], [0, 22.2, 0], [0, 0, 22.2]], "electronic_permittivity_tensor": [[5.0, 0, 0], [0, 5.0, 0], [0, 0, 5.39]], "born_charges_e": [{"site": "Ba", "mean": 3.0, "tensor": [[3.13, -0.62, 0], [0.62, 3.13, 0], [0, 0, 2.74]]}, {"site": "La", "mean": 4.24, "tensor": [[4.31, 0.83, 0], [0.07, 3.7, 0], [0, 0, 4.7]]}, {"site": "Cu1", "mean": 1.18, "tensor": [[2.0, 0.26, 0], [-0.26, 2.0, 0], [0, 0, -0.47]]}, {"site": "Cu2", "mean": 1.59, "tensor": [[1.58, -0.44, 0], [-0.32, 0.99, 0], [0, 0, 2.2]]}, {"site": "O1", "mean": -2.28, "tensor": [[-2.08, -0.36, 0], [-0.3, -1.89, 0], [0, 0, -2.88]]}, {"site": "O2", "mean": -2.56, "tensor": [[-2.95, 0.14, 0], [-0.09, -1.99, 0], [0, 0, -2.74]]}, {"site": "O3", "mean": -2.03, "tensor": [[-2.37, -0.4, 0], [0.23, -1.85, 0], [0, 0, -1.85]]}], "infrared_active_frequencies_cm-1": [51, 84, 114, 137, 140, 161, 166, 197, 254, 274, 294, 327, 343, 399, 494, 602, 604], "permittivity_that_each_adds": [0.31, 0.21, 5.04, 2.5, 2.06, 1.01, 0.56, 0.37, 0.35, 0.43, 1.8, 0.61, 1.09, 0.03, 0.23, 0.26, 0.19], "other_optical_frequencies_cm-1": [56, 78, 87, 99, 123, 133, 137, 139, 146, 151, 178, 179, 213, 238, 248, 255, 259, 294, 329, 330, 336, 352, 415, 429, 454, 503, 517, 598, 601, 603], "highest_polar_longitudinal_frequency_cm-1": 668}, "ground_state": {"method": "r²SCAN", "program": "dft", "energy_above_hull_meV_per_atom": 6, "magnetic_order": "antiferromagnetic"}, "notes_on_the_results": {"notes": ["Of the 17.1 that the ions add to the mean permittivity, 5.04 comes from the vibration at 114 cm⁻¹ (kinetic energy 32% La, 28% Ba, 23% Cu and 18% O), 2.50 from that at 137 cm⁻¹ (56% Cu, 33% La and 11% O) and 2.06 from that at 140 cm⁻¹ (57% Cu, 25% La and 16% O). The lowest vibration that adds 0.1 or more is at 51 cm⁻¹ (87% Ba and 10% La), and adds 0.31. The polar vibrations' mean frequency, weighted by what each adds and taken over inverse squares, is 138 cm⁻¹.", "The lowest optical vibration's kinetic energy is 87% Ba and 10% La, and the highest one's 87% O and 13% Cu.", "Where the gap without exact exchange is narrow or closed, as it is here, HSE06's electronic permittivity can be far off.", "Whether it has a gap depends on its magnetic state, since it is a metal in at least one other that was tried.", "The structure's symmetry forbids piezoelectricity.", "For comparison, the crystal was relaxed again and calculated wholly in PBEsol, with a U of 7 eV on Cu. Its volume there is 0.7% smaller. Its gap on the k-mesh is then 1.00 eV. That gives a mean electronic permittivity of 7.55 and a static one of 27.2, with the lowest vibration at 42 cm⁻¹. That relaxation, and any run in PBEsol with phonons or Berry phases, count in this record's times, but not in its values.", "The remaining notes are on the crystal's structure and ground state.", "Without a U, the gap in r²SCAN of a compound with moments on an open d shell can be several times too narrow."]}, "run_times": {"this_property": ["r²SCAN finite-difference Γ-point phonons with their ground state (44 atoms, 36 k-points, spin-polarised): 19 min on 16 vCPUs (Intel Xeon).", "r²SCAN single point with Berry-phase polarisation, 25 runs (44 atoms, 5×5×5 k-mesh, spin-polarised): 38 s to 5.3 min each on 16 vCPUs, summing to 89 min.", "HSE06 single point (44 atoms, 3×3×3 k-mesh, spin-polarised): 3.0 min on 16 vCPUs (Intel Xeon).", "HSE06 DFPT permittivity and Born charges with their ground state (44 atoms, 3×3×3 k-mesh, further k-points of its own for the field's response, spin-polarised): 30 min on 32 vCPUs (Intel Xeon).", "PBEsol+U single point, 3 runs (44 atoms, spin-polarised): from 9 s (3×3×3 k-mesh) to 24 s (72 k-points) on 16 vCPUs (Intel Xeon), summing to 45 s.", "PBEsol+U search for the lowest filling of the orbitals (44 atoms, 4 k-points, spin-polarised, light settings): 36 s on 4 vCPUs (Intel Xeon).", "PBEsol+U relaxation (44 atoms, 3×3×3 k-mesh, spin-polarised, 7 steps): 27 s on 16 vCPUs (Intel Xeon).", "PBEsol+U single point with band energies, 3 runs (44 atoms, 72 k-points, spin-polarised): from 20 s (bands at 10 k-points) to 82 s (bands at 31 k-points) on 16 vCPUs, summing to 3.0 min.", "PBEsol+U DFPT Γ-point phonons, permittivity and Born charges with their ground state (44 atoms, 36 k-points, further k-points of its own for the field's response, spin-polarised): 15 min on 16 vCPUs (Intel Xeon).", "Together these used 50 vCPU-hours."]}}